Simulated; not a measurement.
{"formula": "ZnSnAs2", "space_group": "I-42d", "property": "core-level shift in X-ray photoemission", "of": {"line": "Sn 3d", "reference": "white tin, in space group 141"}, "method": {"name": "r²SCAN without spin–orbit coupling, with a core electron taken out of one atom in a supercell of 64 atoms, and the valence electrons relaxed (ΔSCF). Our own script subtracts the reference crystal's result", "program": "VASP 6.6.1, with our DFT code and pydefect 0.10.1 for a charged supercell's images", "known_error": "In our tests on 31 lines of mostly covalent crystals with a gap and no oxygen or halogen, it missed the measured shifts by 0.3 eV on average, usually too high, and by about 0.9 in diamond, AlN and ZnS, while in ionic oxides most shifts were about 1 eV too high."}, "notes": ["The hole leaves the supercell charged. The screening part includes a correction of +0.13 eV for its periodic images, with the electrons' permittivity of 13.7 that our DFT code gives in r²SCAN.", "Counted from the valence band's top, as the known error's measurements of such crystals are too, a shift tells as much of that top as of the atom's charge. Counted from the Fermi level, as most spectra are, the line would lie higher by up to that top's real distance from the conduction band. The top is r²SCAN's, whose error differs between kinds of state, so a small shift between two crystals with unlike tops may be the functional's.", "A positive shift is a higher binding energy than the reference's. The initial-state part is from the level's depth in the ground state, and the screening part is positive where the hole is screened less well than in the reference. Satellites, vibrations and surfaces are left out.", "The level's depth is from the crystal's own cell, and the screening part from two runs of the supercell with the same settings, with the hole and without. There the hole's atom is a species of its own, and the others may have softer PAW files.", "The reference was calculated at its measured structure.", "The remaining notes are on the crystal's structure and ground state.", "The ground state's two gaps alone don't show whether spin–orbit coupling has inverted the bands.", "With spin–orbit coupling a gap in r²SCAN+rVV10 is usually too narrow, unless the bands are inverted, so it needn't be nearer the real one than the gap without."], "caution": "The crystal's structure or ground state is in some doubt; see the notes after the results.", "structure": {"cell": {"a": 5.838, "c": 11.718}, "sites": [["Zn", "4a", 0, 0, 0], ["Sn", "4b", 0, 0, 0.5], ["As", "8d", 0.2261, 0.25, 0.125]], "relaxed_in": "r²SCAN+rVV10", "starting_structure": "a measured one from the Crystallography Open Database"}, "values": {"binding_energy_from_the_valence_band_top_eV": 485.63, "binding_energy_shift_eV": 0.73, "initial_state_part_eV": 0.18, "screening_part_eV": 0.55, "counted_from": "the valence band's top", "reference_counted_from": "the Fermi level"}, "ground_state": {"method": "r²SCAN+rVV10", "program": "our DFT code", "energy_above_hull_meV_per_atom": 0, "magnetic_order": "none"}, "notes_on_the_results": {"notes": ["The remaining notes are on the crystal's structure and ground state.", "In r²SCAN+rVV10, a gap as narrow as this crystal's is often half the real one, or less."]}, "run_times": {"this_property": ["Our DFT code, r²SCAN DFPT permittivity and Born charges with their ground state (8 atoms, 144 k-points, further k-points of its own for the field's response): 67 s on 16 vCPUs (AMD EPYC).", "pydefect, image-charge correction: 2 s on 4 vCPUs (AMD EPYC).", "Its runs, timed or not, include those on its reference."]}}